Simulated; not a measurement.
{"formula": "NbW4Mo5", "space_group": "P4/mmm", "property": "Bader charges", "method": {"name": "r²SCAN, with Bader's analysis of the density", "program": "our DFT code", "known_error": "In our tests on over 100 crystals, our DFT code's and VASP's mean charges of an element differed by 0.01 e in the median, and by about 0.3 e at most, in perchlorates, where our DFT code's match a calculation with all the electrons."}, "notes": ["Sites are numbered by element in the order of the structure's list, and are given only where an element's atoms differ by 0.05 e or more.", "A Bader charge is not an oxidation state: in a salt it's usually smaller, and in an alloy it also counts how the atoms share the space.", "Our own script averages the atoms' charges, and gives any maximum of the density on a bond between two like atoms of a non-metal or metalloid to those atoms.", "Electrons between the atoms, as in an electride, count as an atom's unless the density has a maximum there.", "The values leave out spin–orbit coupling."], "structure": {"cell": {"a": 3.169, "c": 15.88}, "sites": [["Nb", "1a", 0, 0, 0], ["W", "2g", 0, 0, 0.2015], ["W", "2g", 0, 0, 0.4006], ["Mo", "1d", 0.5, 0.5, 0.5], ["Mo", "2h", 0.5, 0.5, 0.1037], ["Mo", "2h", 0.5, 0.5, 0.3018]], "relaxed_in": "r²SCAN", "starting_structure": "a calculated one from the Alexandria database"}, "values": {"mean_charges_e": {"Nb": 0.64, "W": -0.08, "Mo": -0.07}, "charges_of_unlike_sites_e": {"Mo1": 0.06, "Mo2": -0.26, "Mo3": 0.06}, "mean_basin_volumes_Å3": {"Nb": 14.6, "W": 16.7, "Mo": 15.6}}, "ground_state": {"method": "r²SCAN", "program": "our DFT code", "energy_above_hull_meV_per_atom": 8, "magnetic_order": "none"}, "run_times": {"this_property": ["Our DFT code, r²SCAN single point with Bader charges (10 atoms, 576 k-points): 41 s on 4 vCPUs (AMD EPYC)."]}}